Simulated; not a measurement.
{"formula": "Ba2Ti7O16", "space_group": "R-3", "property": "refractive index and optical absorption", "method": {"name": "r²SCAN by independent particles, moved to HSE06's gap, without excitons, local fields, phonons or spin–orbit coupling", "program": "dft", "known_error": "In our tests on 54 crystals with direct gaps over 1.2 eV, it missed the refractive index measured below the gap by 3% on average, while Abbe numbers were about a quarter too high, and absorption near the edge was often only half the measured."}, "notes": ["The onsets share the error of HSE06's gap. In our tests on 35 oxides of early transition metals to which it gave over 4 eV, HSE06's gap was always wider than the measured one, mostly an edge of absorption, by 1.0 eV on average.", "Coordinates of k are in the reciprocal axes of the conventional cell.", "The remaining notes are on the crystal's structure and ground state.", "The gap in r²SCAN is typically 20 to 30% too narrow, by our tests."], "values": {"refractive_index_at_long_wavelengths": 2.38, "electronic_permittivity": 5.69, "refractive_index_at_589_nm": 2.49, "refractive_index_at_589_nm_by_polarisation": {"across c": 2.44, "along c": 2.57}, "birefringence_at_long_wavelengths": 0.113, "birefringence_at_589_nm": 0.128, "abbe_number": 19, "onset_of_direct_absorption_at_1_per_μm_eV": 4.09, "onset_above_band_gap_eV": 0.09, "onset_of_direct_absorption_at_10_per_μm_eV": 4.26, "direct_absorption_at_589_nm_per_μm": 0, "efficiency_of_an_ideal_solar_cell_0.5_μm_thick_by_direct_absorption_percent": 0.0}, "structure": {"cell": {"a": 6.168, "c": 25.366}, "sites": [["Ba", "6c", 0, 0, 0.3337], ["Ti", "3a", 0, 0, 0], ["Ti", "18f", 0.0021, 0.3681, 0.8818], ["O", "6c", 0, 0, 0.2301], ["O", "6c", 0, 0, 0.436], ["O", "18f", 0.0057, 0.2589, 0.9526], ["O", "18f", 0.0161, 0.2803, 0.138]], "relaxed_in": "r²SCAN", "starting_structure": "a guess, made by putting other elements into a known structure and scaling its cell"}, "ground_state": {"method": "r²SCAN", "program": "dft", "energy_above_hull_meV_per_atom": 146, "magnetic_order": "none"}, "notes_on_the_results": {"notes": ["Every transition is moved up by 1.14 eV, which makes the least direct gap 4.08 eV, as in HSE06. The band gap in HSE06 is 4.01 eV, and without phonons nothing is absorbed between the two.", "The transition across r²SCAN's least direct gap, at a point near k = (0.43, −0.33, 1.06), is weak: its Kane energy 2|p|²/m is 0.04 eV, as a mean over polarisations (0.05 across c and 0.02 along c). The first transition at that point whose mean Kane energy is 1 eV or more lies 1.45 eV higher.", "The polarisations' onsets lie close together: their spread, from where one reaches 1 per μm to where all do, is 0.02 eV.", "Up to 11 eV, the mean ε₂, smoothed, has a peak of 8.4 at 5.6 eV."]}, "run_times": {"this_property": ["HSE06 single point with band energies (25 atoms, 32 k-points, bands at 3 k-points): 33 s on 16 vCPUs (AMD EPYC).", "r²SCAN single point with independent-particle optics, 2 runs (25 atoms, 81 k-points): 24 s (1 k-point for the optics, 82 empty bands) and 8.2 min (110 empty bands) on 4 vCPUs (AMD EPYC).", "Together these used 43 vCPU-minutes."]}}